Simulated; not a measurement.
{"material": "amorphous Al₇₁Hf₂₉ oxide", "nominal_atomic_percent": {"Al": 26.84, "Hf": 10.96, "O": 62.19}, "how_its_cells_were_made": "The learned potential PET-MAD-S 1.6 cooled 6 melts of about 100 atoms (starting temperature 3500 to 4500 K) at 78 to 99 K/ps, with its pressure corrected to DFT's, to 45% of their starting temperature, and then to 300 K in a few ps. VASP, in r²SCAN+rVV10 without spin, then relaxed each glass's atoms and volume at 0 K. Springs kept the hot anions from pairing. So fast a quench leaves more disorder than a real glass has, and the composition may really crystallise or unmix.", "cells": 6, "density": {"method": "The volume that VASP's r²SCAN+rVV10 gave after the learned potential's quench.", "known_error": "It was 4% from the measured density (root mean square) in 45 oxide glasses and dense films.", "g_per_cm3": 5.41}, "thermal_conductivity": {"method": "Calculated by the harmonic theory of Allen and Feldman, in r²SCAN+rVV10 without spin, by our plane-wave PAW DFT code. That relaxed each cell's atoms again at its volume, to 0.003 eV/Å, and found its force constants by perturbation theory, at 500 eV and Γ. They were interpolated to 4×4×4 wavevectors, with the long-ranged forces of the Born charges. A mode's diffusivity sums its couplings to the others by the heat flux, and we gave that sum's delta function a Gaussian's standard deviation of 1.4 to 1.5 meV, which is four spacings of the lower half of the modes. The modes have Bose–Einstein statistics, and the structure is frozen at every temperature. Anharmonicity, the long free paths of sound waves, any electrons' heat and a film's interfaces are left out.", "known_error": "It usually reads low, and it failed its check on films. For about 55 bulk oxide glasses at room temperature, it gave a median 0.8 of the measured value, and 0.65 to 1.1 for eight in ten. About a quarter of those were measured as diffusivities, which we multiplied by our own heat capacities. For 19 oxide and nitride films the median was 0.8 too, but that range was 0.5 to 1.6, and it predicted the changes between one laboratory's films no better than assuming none. In–Zn and In–Ga–Zn oxides read 0.45 to 0.75, and no oxide of Hf or Zr could be checked. Other temperatures are nearly unchecked, and the cold values can be much lower still, as Si₃N₄'s was at 100 K.", "numerical_tests": "In tests on three to fourteen oxide cells each, other k-points, a higher cutoff or HSE06 moved the value at 300 K by under 2%. Twice the atoms moved Al₂O₃'s by 2%, and SiO₂'s by −1 ± 8%. VASP's force constants, with our own sum, agreed within 3% in two cells.", "cautions": ["Some of these results are doubtful; see the notes after them."], "at_300_k_w_per_m_k": 1.03, "its_standard_error_over_the_cells": 0.02, "by_cell_at_300_k_w_per_m_k": {"1": 1.01, "2": 1.04, "3": 1.03, "4": 1.04, "5": 0.939, "6": 1.12}, "thermal_diffusivity_at_300_k_mm2_per_s": 0.411, "by_temperature_w_per_m_k": {"100 K": 0.401, "150 K": 0.618, "200 K": 0.794, "250 K": 0.928, "300 K": 1.03, "400 K": 1.16, "500 K": 1.24, "600 K": 1.28}, "notes_on_the_results": {"cautions": ["In cell 6, some interpolated modes away from Γ are imaginary, and are left out.", "In cell 6, halving or doubling the Gaussian changes the value at 300 K by 11%.", "In cell 6, halving or doubling the Gaussian changes the value at 100 K by 29%."]}}, "minimum_thermal_conductivity": {"method": "Cahill and Pohl's formula, for comparison, with the speeds of sound from Voigt's averages of VASP's r²SCAN+rVV10 elastic constants. For those a learned potential proposed how the ions follow a strain.", "known_error": "For about 75 oxides and nitrides, the value at 300 K was a median 1.0 times the measured one, and 0.7 to 1.6 for eight in ten. Such cells' Young's moduli average about a fifth under the measured ones, so the speeds are probably a tenth low.", "longitudinal_and_transverse_speeds_km_per_s": [6.06, 3.23], "at_300_k_w_per_m_k": 1.2, "at_high_temperature_w_per_m_k": 1.4}, "thermodynamics": {"method": "Our harmonic sums over the same r²SCAN+rVV10 modes of our DFT code, at constant volume.", "known_error": "They weren't checked against measurements. They leave out anharmonicity, expansion, the glass transition and the configurational entropy.", "heat_capacity_j_per_g_k": {"100 K": 0.153, "150 K": 0.252, "200 K": 0.338, "250 K": 0.408, "300 K": 0.462, "400 K": 0.535, "500 K": 0.578, "600 K": 0.605}, "vibrational_entropy_at_300_k_j_per_k_and_mole_of_atoms": 15.5, "zero_point_energy_mev_per_atom": 83.2}, "vibrations": {"method": "Our sums over the same harmonic r²SCAN+rVV10 modes and Allen–Feldman diffusivities of our DFT code, with the cells pooled. A participation ratio is 1 where all atoms share a mode's energy equally.", "known_error": "They weren't checked against measurements. In four cells of various glasses, VASP's wavenumbers agreed within about 5 cm⁻¹ (root mean square). So small a cell describes the lowest band poorly, and overstates a localised mode's participation ratio.", "columns": ["per cent of the modes", "their mean diffusivity in mm²/s", "per cent of the conductivity at 300 K", "their mean participation ratio at Γ", "per cent of the infrared intensity at Γ, by the Born charges of every cell"], "by_wavenumber_per_cm": {"0 to 100": [5.3, 0.696, 13.0, 0.15, 0.8], "100 to 200": [12.8, 0.424, 18.5, 0.3, 3.5], "200 to 300": [14.0, 0.431, 19.1, 0.45, 7.7], "300 to 400": [14.1, 0.431, 17.3, 0.45, 12.5], "400 to 500": [13.5, 0.385, 12.7, 0.42, 16.5], "500 to 600": [12.1, 0.347, 8.7, 0.38, 18.7], "600 to 700": [10.2, 0.295, 5.1, 0.33, 16.8], "700 to 800": [8.9, 0.284, 3.4, 0.29, 12.8], "800 to 900": [6.7, 0.256, 1.8, 0.18, 8.0], "900 to 1000": [2.4, 0.184, 0.4, 0.09, 2.3], "1000 to 1100": [0.1, 0.038, 0.0, 0.02, 0.3]}}, "dielectric_response": {"method": "Perturbation theory in r²SCAN+rVV10 by our DFT code, on a shifted 2×2×2 mesh, with the ions' part from the harmonic modes at Γ. One soft mode can dominate that part in a cell, so these are medians over every cell.", "known_error": "These weren't themselves checked against measurements. In 356 oxide cells both constants were a median 2% above those of a method in VASP, whose static constant erred by about 25% against measured oxides. That one was 1.6 to 1.8 times too high for five of nine films with much La or Zr, and only 0.4 to 0.6 of the four highest measured constants, those of Nb₂O₅, SrTa₂O₆, LaLuO₃ and a bismuth borate.", "electronic_dielectric_constant": 3.33, "static_dielectric_constant": 12.7, "mean_born_charges_e": {"Al": 2.88, "Hf": 4.6, "O": -2.06}}, "run_times": ["r²SCAN+rVV10 relaxation, perturbation theory with a field and Allen–Feldman sums in our DFT code, 6 runs (98 to 103 atoms): 303 to 521 s each on 16 vCPUs (AMD EPYC)."]}